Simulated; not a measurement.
{"formula": "KInSe2", "space_group": "C2/c", "property": "relaxed structure and ground state", "method": {"name": "BEEF-vdW", "program": "VASP 6.6.1", "in_general": "The crystal is relaxed with density functional theory in VASP, a plane-wave PAW code, using BEEF-vdW, a nonlocal van der Waals functional that was trained on molecules, solids and surfaces, with spin. DFT starts from a learned potential's guess (PET-MAD or PET-OMat) where that lies near the starting structure, and from the starting structure too where the guess goes far. A few collinear magnetic orders are tried wherever a moment survives, and the relaxation keeps the starting symmetry unless such an order lowers it. All this is at 0 K, for perfectly ordered crystals, without zero-point energy, spin–orbit coupling or a Hubbard U. VASP gives the energies, forces and stresses, and our own optimiser moves the atoms and the cell, with the stress corrected for the finite cutoff."}, "structure": {"cell": {"a": 11.746, "b": 11.742, "c": 16.048, "beta": 100.48}, "sites": [["K", "8f", 0.033, 0.186, 0.3855], ["K", "8f", 0.2188, 0.4369, 0.1216], ["In", "8f", 0.1003, 0.1887, 0.6554], ["In", "8f", 0.1475, 0.4368, 0.8437], ["Se", "4e", 0, 0.4244, 0.25], ["Se", "4e", 0, 0.9493, 0.25], ["Se", "8f", 0.0492, 0.3136, 0.9474], ["Se", "8f", 0.1999, 0.0608, 0.5541], ["Se", "8f", 0.2378, 0.1874, 0.2505]], "relaxed_in": "BEEF-vdW", "starting_structure": "a measured one from the Crystallography Open Database", "before_relaxation": {"space_group": "C2/c", "cell": {"a": 11.414, "b": 11.41, "c": 15.586, "beta": 100.6}, "sites": [["K", "8f", 0.0329, 0.1867, 0.3866], ["K", "8f", 0.2174, 0.4385, 0.1175], ["In", "8f", 0.1005, 0.1884, 0.656], ["In", "8f", 0.1477, 0.4368, 0.8438], ["Se", "4e", 0, 0.425, 0.25], ["Se", "4e", 0, 0.9499, 0.25], ["Se", "8f", 0.0493, 0.3126, 0.9466], ["Se", "8f", 0.2007, 0.0619, 0.5547], ["Se", "8f", 0.2372, 0.1881, 0.2497]]}}, "values": {"volume_Å3_per_atom": 34.01, "density_g_per_cm3": 3.81, "formation_energy_eV_per_atom": -0.936, "band_gap_eV": 1.46, "least_direct_gap_eV": 1.47, "magnetic_order": "none"}, "measured": ["Measured at an unlisted temperature: a = 11.414 Å, b = 11.410 Å, c = 15.586 Å and β = 100.60° (Hua Hsueh Hsueh Pao 58, 1005, 2000; COD 1526917). The relaxed volume is 9.1% larger. In the measured cell, the relaxed fractional coordinates put every atom within 0.07 Å of its measured place."], "notes_on_the_results": {"notes": ["Relaxed KInSe₂: space group C2/c, 32 atoms in the primitive cell, 34.01 Å³ per atom, 3.81 g/cm³", "Neighbours: K1 has 6 Se at 3.36 to 3.52 Å [distorted KSe₆ trigonal prism; 2 more Se at 4.22 to 4.30 Å]. K2 has 6 Se at 3.44 to 3.58 Å [distorted KSe₆ trigonal prism; 2 more Se at 4.29 to 4.30 Å]. In1 and In2 have 4 Se at 2.62 to 2.64 Å [InSe₄ tetrahedron, angles 104 to 113°]. Se1, Se2 and Se5 have 2 In at 2.64 Å (104° apart) and 4 K at 3.51 to 3.58 Å. Se3 and Se4 have 2 In at 2.62 to 2.64 Å (103 to 105° apart) and 2 K at 3.36 to 3.46 Å.", "Formation energy: −0.936 eV per atom, from bcc K (space group Im-3m), tetragonal In (space group I4/mmm) and trigonal Se (space group P3_121).", "Magnetism: no moments survive from a start with parallel spins.", "Band gap (BEEF-vdW): 1.46 eV, indirect, from a point near k = (0.2, 0.2, −0.13) to Γ. At their nearest, the two edges' k-points lie 0.15 Å⁻¹ apart. The least direct gap is 1.47 eV, at Γ. Here k is in the reciprocal axes of the conventional cell."]}, "run_times": {"this_calculation": ["The learned potential PET-MAD, first guess at the structure, which DFT may not use (32 atoms): 15 s on 4 vCPUs (AMD EPYC).", "VASP, BEEF-vdW single point, 2 runs (32 atoms): 4.8 min (9 k-points, spin-polarised, light settings) and 8.1 min (24 k-points) on 32 vCPUs.", "The learned potential PET-OMat, finite-difference Hessian to precondition DFT's relaxation (32 atoms): 14 s on 4 vCPUs (AMD EPYC).", "VASP, BEEF-vdW relaxation (32 atoms, 9 k-points, 3 steps): 10 min on 32 vCPUs (AMD EPYC).", "VASP, BEEF-vdW single point with band energies (32 atoms, 12 k-points, bands at 57 k-points): 23 min on 32 vCPUs (Intel Xeon).", "Together these used 25 vCPU-hours."]}}